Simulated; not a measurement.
{"formula": "Nb12WO33", "space_group": "C2", "property": "Pockels effect", "method": {"name": "r²SCAN perturbation theory for χ⁽²⁾, the Raman tensors, the Born charges and the vibrations at Γ, in a clamped cell at 0 K and at low optical frequency", "program": "The DFT code, with our own scripts for combining those by Veithen, Gonze and Ghosez's formula", "known_error": "In our tests on ten bulk crystals with gaps over 1.5 eV in r²SCAN, a main entry was typically 16% from the measured one and 0.6 to 1.3 times it, but three or four times off against films of AlN and GaN, and other entries were rougher."}, "notes": ["r is in Voigt's notation, with x along a, y along b and z normal to both. Symmetry gives the entries that aren't listed, and all change sign in the inverted crystal.", "Each largest value is over all polarisations of the light and directions of the field. The field's sense, which isn't given, is the one that makes r positive, and its parts' signs follow that.", "A field E changes the refractive index n by −n³rE/2.", "The electrons' and the ions' parts are given for the six largest entries only.", "The values leave out spin–orbit coupling.", "The remaining notes are on the crystal's structure and ground state.", "The gap in r²SCAN is typically 20 to 30% too narrow, by our tests."], "structure": {"cell": {"a": 22.432, "b": 3.822, "c": 17.837, "beta": 123.4}, "sites": [["Nb", "4c", 0.035, 0.0085, 0.2867], ["Nb", "4c", 0.0828, -0.0323, 0.619], ["Nb", "4c", 0.1311, 0.5122, 0.2324], ["Nb", "4c", 0.1333, 0.9962, 0.9543], ["Nb", "4c", 0.2011, 0.0061, 0.5262], ["Nb", "4c", 0.248, 0.5003, 0.1375], ["W", "2a", 0, 0.2537, 0], ["O", "2b", 0, -0.0071, 0.5], ["O", "4c", 0.0241, 0.0035, 0.6735], ["O", "4c", 0.0338, 0.5079, 0.0986], ["O", "4c", 0.0496, 0.0037, 0.8442], ["O", "4c", 0.0496, 0.5077, 0.2708], ["O", "4c", 0.072, 1.0018, 0.0137], ["O", "4c", 0.0903, 0.494, 0.6313], ["O", "4c", 0.1055, 0.0087, 0.2316], ["O", "4c", 0.1223, 0.007, 0.4038], ["O", "4c", 0.1479, 0.0019, 0.5749], ["O", "4c", 0.1494, 0.5006, 0.9908], ["O", "4c", 0.1748, -0.0022, 0.7504], ["O", "4c", 0.1793, 0.5054, 0.1763], ["O", "4c", 0.1969, 0.0029, 0.9189], ["O", "4c", 0.2067, 0.5074, 0.349], ["O", "4c", 0.2218, 0.5063, 0.5195], ["O", "4c", 0.2243, 1.0013, 0.1029]], "relaxed_in": "r²SCAN", "starting_structure": "a calculated one from the Materials Project"}, "values": {"largest_r_pm_per_V": 11.1, "largest_n3r_pm_per_V": 126, "largest_n3r_over_the_permittivity_along_the_field_pm_per_V": 2.75, "of_the_largest_r": {"light_polarised": "along b", "field": "along b", "electrons_part_pm_per_V": 1.05, "ions_part_pm_per_V": 10.1, "clamped_permittivity_along_the_field": 45.7, "vibrations_that_give_most": [{"frequency_cm-1": 240, "part_pm_per_V": 5.85, "kinetic_energy": "74% on O and 26% on Nb"}, {"frequency_cm-1": 50, "part_pm_per_V": 3.53, "kinetic_energy": "62% on Nb, 26% on O and 12% on W"}, {"frequency_cm-1": 577, "part_pm_per_V": 2.71, "kinetic_energy": "96% on O"}]}, "r_pm_per_V": {"r22": -11.1, "r61": -2.73, "r32": -1.95, "r12": -1.59, "r43": -0.66, "r41": 0.58, "r52": -0.37, "r63": 0.01}, "electrons_parts_pm_per_V": {"r22": -1.05, "r61": -0.07, "r32": -0.22, "r12": -0.07, "r43": -0.23, "r41": 0.03}, "ions_parts_pm_per_V": {"r22": -10.1, "r61": -2.66, "r32": -1.72, "r12": -1.52, "r43": -0.43, "r41": 0.55}, "refractive_indices_for_light_polarised": {"at θ = 71° from z and φ = 180° from x": 2.24, "along b": 2.247, "at θ = 19° from z and φ = 0° from x": 2.271}}, "ground_state": {"method": "r²SCAN", "program": "dft", "energy_above_hull_meV_per_atom": 0, "magnetic_order": "none"}, "notes_on_the_results": {"notes": ["The electrons' response keeps r²SCAN's own gap, which is about 2.5 eV on its k-mesh, though a mesh can miss the band edges. The cell is clamped, as above its acoustic resonances, so the part that a piezoelectric strain adds is left out.", "The product n³r is largest for about the same light and field as r.", "The ratio of n³r to the clamped permittivity along the field is largest for about the same light and field as r."]}, "run_times": {"this_property": ["r²SCAN DFPT Raman tensors and χ⁽²⁾ with their ground state (46 atoms, 24 k-points, 162-point k-mesh for the density and further k-points of its own for the field's response): 9.6 min on 16 vCPUs (AMD EPYC).", "r²SCAN DFPT Γ-point phonons, permittivity and Born charges with their ground state (46 atoms, 40 k-points, further k-points of its own for the field's response): 12 min on 16 vCPUs (AMD EPYC).", "Together these used 5.8 vCPU-hours."]}}